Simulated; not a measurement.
{"formula": "BPO4", "space_group": "P3_121", "property": "vacancy", "of": {"defect": "O vacancy", "site": ["O", "6c", 0.1232, 0.7183, 0.7764], "charge": 0}, "method": {"name": "r²SCAN supercell, relaxed in a fixed cell", "program": "dft", "known_error": "In 25 pure metals the vacancy's energy was 0.3 eV from the measured one on average and up to 1.1 eV off, and O's in twelve oxides 0.8 eV and up to 1.9; no alloy or metallic compound was checked, and of magnetic compounds only two oxides, whose O vacancies were 0.3 and 0.9 eV too high."}, "notes": ["It is in a supercell of 126 atoms that repeats every 10.9 Å.", "In the compound the chemical potential of O is at most its element's, and wherever it is lower, the vacancy costs less by as much.", "Only the neutral defect was calculated, though in a crystal with a gap a charged one may cost less.", "An element's sites are numbered in the order in which the structure lists them.", "The remaining notes are on the crystal's structure and ground state.", "A real form can lie above another if it is made at high pressure or temperature. DFT can also misrank two forms, as r²SCAN puts rutile above anatase, and hcp Co above bcc.", "The gap in r²SCAN is typically 20 to 30% too narrow, by our tests."], "caution": "The crystal's structure or ground state is in some doubt; see the notes after the results.", "values": {"formation_energy_with_its_atom_put_in_its_element_eV": 5.07, "the_same_with_no_atom_moved_eV": 5.91, "element_as": "O₂ molecules", "change_of_net_moment_muB": 0.0}, "structure": {"cell": {"a": 4.477, "c": 9.943}, "sites": [["B", "3a", 0.4661, 0, "1/3"], ["P", "3b", 0.4654, 0, "5/6"], ["O", "6c", 0.1232, 0.7183, 0.7764], ["O", "6c", 0.1358, 0.7293, 0.2812]], "relaxed_in": "r²SCAN", "starting_structure": "a measured one from the Crystallography Open Database"}, "ground_state": {"method": "r²SCAN", "program": "dft", "energy_above_hull_meV_per_atom": 27, "magnetic_order": "none"}, "notes_on_the_results": {"notes": ["Of the sites that DFT relaxed, the cheapest is O1.", "Relaxing moves the nearest atoms: 1 B by 0.21 Å inwards; 1 P by 0.25 Å inwards. The distances that shorten by 0.4 Å or more, to under 3.6 Å, are 1 B–P from 2.80 to 2.30 Å, 1 O–P from 3.61 to 3.15 Å and 1 O–P from 3.79 to 3.18 Å.", "The crystal's gap in r²SCAN is 8.07 eV, and the vacancy leaves 2.0 electrons in it, about 0.7 eV above the valence band, and 2.0 empty states in it, about 7.5 eV above the valence band.", "A learned potential (PET-OMat) gave DFT its first guesses, and found no other low minimum by pushing the atoms around this vacancy. From the undistorted crystal, DFT reached the same energy. Also relaxed: O2, 0.08 eV higher (its largest move is P's 0.39 Å, its shortest new contact is B–P at 2.28 Å and its highest filled level lies about 0.6 eV above the valence band).", "The remaining notes are on the crystal's structure and ground state.", "The crystal lies 27 meV per atom above another structure of this formula, a measured one (COD 1010299) in space group I-4."]}, "run_times": {"this_property": ["The learned potential PET-OMat, relaxations of a supercell with a vacancy (125 atoms, 2 defect positions): 2.8 min on 16 vCPUs (AMD EPYC).", "r²SCAN relaxation in a fixed cell, 5 runs (8 k-points): from 60 s (125 atoms, 5 steps) to 1.7 min (126 atoms, 5 steps) on 16 vCPUs (Intel Xeon), summing to 6.0 min.", "r²SCAN single point, 13 runs: from 12 s (18 atoms, 126 k-points) to 94 s (125 atoms, 18 k-points) on 16 vCPUs, summing to 13 min.", "r²SCAN single point (18 atoms, 56 k-points): 18 s on 4 vCPUs (Intel Xeon).", "Together these used 5.9 vCPU-hours.", "Its runs, timed or not, include those on the perfect crystal, but not any shared ones behind its element's energy."]}}